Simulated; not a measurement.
{"formula": "W5Mo7", "space_group": "C2/m", "property": "relaxed structure and formation energy", "method": {"name": "r²SCAN", "program": "dft", "known_error": "On alloys and other crystals with few anions or none in our tests, it missed measured formation enthalpies by 0.05 eV per atom and volumes by 1.5% on average. Its competing phases and elements may have used any of our builds. Put on one zero, their energies agreed within 0.13 meV per atom in nine of ten, but about one magnetic run in fifty ended in another state."}, "notes": ["A learned potential took the relaxation's first steps, and DFT finished it. No distortion of lower symmetry was looked for, except any that an order of spins or orbitals brings, so the crystal may be unstable against one.", "The values with spin–orbit coupling rest on a further run, with no atom moved. All the others leave it out.", "The hull is built from a list of measured and predicted phases of these elements, in the same method. Most of those were relaxed by a learned potential and then loosely by DFT, which in a few left the potential's cell as it was.", "In our tests the cohesive energies of 22 transition metals missed by 0.4 eV per atom on average, and a compound carries its elements' errors in proportion.", "The states at the Fermi level are averaged over about 0.1 eV.", "A label such as W1 counts that element's sites, in the structure's order.", "The formation energy is relative to bcc W and bcc Mo."], "values": {"formation_energy_eV_per_atom": -0.001, "energy_above_hull_meV_per_atom": 5, "cohesive_energy_eV_per_atom": 6.61, "band_gap_eV": 0.0, "states_at_fermi_level_per_eV_per_atom": 0.44, "unenhanced_sommerfeld_coefficient_mJ_per_K2_per_mol_of_atoms": 1.03, "density_g_per_cm3": 13.98, "volume_Å3_per_atom": 15.75, "magnetic_order": "none", "formation_energy_with_spin_orbit_eV_per_atom": 0.005, "band_gap_with_spin_orbit_eV": 0.0, "states_at_fermi_level_with_spin_orbit_per_eV_per_atom": 0.43, "dimensions_of_bonding": 3, "is_polar": false, "nearest_neighbours_Å": {"Mo–Mo": 2.73, "W–Mo": 2.73}, "neighbours": {"W1": "10 Mo (4 at 2.73, 4 at 2.74 and 2 at 3.16 Å) and 4 W at 3.16 Å", "W2": "8 Mo (4 at 2.73, 2 at 2.74 and 2 at 3.16 Å) and 6 W (2 at 2.74 and 4 at 3.16 Å)", "W3": "7 Mo (4 at 2.73 and 3 at 3.16 Å) and 7 W (4 at 2.74 and 3 at 3.16 Å)", "Mo1, Mo2 and Mo4": "8 Mo (4 at 2.73 to 2.74 and 4 at 3.16 Å) and 6 W (4 at 2.73 to 2.74 and 2 at 3.16 Å)", "Mo3": "9 Mo (2 at 2.73, 2 at 2.74 and 5 at 3.16 Å) and 5 W (4 at 2.73 and 1 at 3.16 Å)"}, "lowest_mixture_of_other_formulas": [{"formula": "WMo", "space_group": "Pm-3m", "share_of_atoms": 0.833, "formation_energy_eV_per_atom": -0.008, "structure_is_from": "OQMD"}, {"formula": "Mo", "share_of_atoms": 0.167}], "energy_above_that_mixture_meV_per_atom": 5}, "structure": {"cell": {"a": 13.404, "b": 3.157, "c": 8.933, "beta": 90.02}, "sites": [["W", "2a", 0, 0, 0], ["W", "4i", 0.1666, 0, 0.2495], ["W", "4i", 0.3334, 0, 0.4996], ["Mo", "2c", 0, 0, 0.5], ["Mo", "4i", 0.1667, 0, 0.7502], ["Mo", "4i", 0.3334, 0, 0.0002], ["Mo", "4i", 0.5001, 0, 0.2502]], "relaxed_in": "r²SCAN", "before_relaxation": {"source": "a calculated one from the Alexandria database", "space_group": "C2/m", "cell": {"a": 13.48, "b": 3.172, "c": 8.97, "beta": 90.02}, "sites": [["W", "2a", 0, 0, 0], ["W", "4i", 0.1667, 0, 0.2496], ["W", "4i", 0.3335, 0, 0.4997], ["Mo", "2c", 0, 0, 0.5], ["Mo", "4i", 0.1667, 0, 0.7502], ["Mo", "4i", 0.3334, 0, 0.0001], ["Mo", "4i", 0.5, 0, 0.25]]}}, "notes_on_the_results": {"notes": ["Another structure of this formula, one from Alexandria in space group P2/m, lies 2 meV per atom above the crystal, which counts as a tie, and has nearly the same volume.", "No lower state came from starting with parallel spins."]}, "run_times": {"relaxation_and_ground_state": ["The learned potential PET-MAD, first guess at the structure, which DFT may not use (12 atoms): 15 s on 4 vCPUs (AMD EPYC).", "r²SCAN single point, 2 runs (12 atoms): 12 s (60 k-points, spin-polarised) and 13 s (180 k-points, light settings) on 4 vCPUs (AMD EPYC).", "r²SCAN single point, 3 runs (12 atoms): from 15 s to 17 s (both of those: 180 k-points, spin-polarised, light settings) on 16 vCPUs (Intel Xeon), summing to 48 s.", "r²SCAN relaxation, 2 runs (12 atoms, 5 steps): 24 s (480 k-points) and 26 s (225 k-points) on 16 vCPUs (Intel Xeon).", "r²SCAN single point with band energies (12 atoms, 270 k-points, bands at 314 k-points): 31 s on 16 vCPUs (Intel Xeon).", "r²SCAN single point with density of states (12 atoms, 108 k-points, 864-point k-mesh for the density of states): 20 s on 16 vCPUs (Intel Xeon).", "r²SCAN+SOC single point with density of states (12 atoms, 108 k-points, 864-point k-mesh for the density of states): 26 s on 16 vCPUs (AMD EPYC).", "Together these used 49 vCPU-minutes."]}}